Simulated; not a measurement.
{"formula": "SrYAgTeSe2", "space_group": "Cmcm", "property": "spin–orbit splittings at the band edges", "method": {"name": "r²SCAN with spin–orbit coupling", "program": "dft", "known_error": "In our tests on 11 semiconductors with no atom heavier than tellurium, r²SCAN's split-off energies were typically 5% under the measured ones (in Carrier and Wei, arXiv:cond-mat/0403409), while its gaps are usually too narrow, and its spin splittings have had only one test against measurement (Sakano et al., arXiv:1205.3005)."}, "notes": ["The bands, and so the gap, were made self-consistent with spin–orbit coupling, with no atom moved.", "The crystal has an inversion, which with time reversal keeps every level twofold, so no band's spins are split.", "Coordinates of k are in the reciprocal axes of the conventional cell.", "The remaining notes are on the crystal's structure and ground state.", "r²SCAN+rVV10 puts Cu's and Ag's filled d levels too high, so such a compound's gap is typically 0.6 to 1.1 eV too narrow, and can close.", "With spin–orbit coupling a gap in r²SCAN+rVV10 is usually too narrow, so it needn't be nearer the real one than the gap without."], "caution": "Some of these results are doubtful; see the notes after them.", "structure": {"cell": {"a": 4.195, "b": 14.216, "c": 11.158}, "sites": [["Ag", "4c", 0, 0.4761, 0.25], ["Sr", "4c", 0, 0.7788, 0.25], ["Y", "4a", 0, 0, 0], ["Te", "4c", 0, 0.1014, 0.25], ["Se", "8f", 0, 0.3667, 0.0613]], "relaxed_in": "r²SCAN+rVV10", "starting_structure": "a calculated one from the Open Quantum Materials Database"}, "values": {"r²SCAN_gap_without_the_coupling_eV": 1.37, "r²SCAN_gap_with_the_coupling_eV": 1.25, "valence_top_at": "Γ", "conduction_bottom_at": "zone-boundary point k = (0, 1, 0)", "valence_spin_splitting_meV": 0, "valence_spin_splitting_coefficient_α_eV_Å": 0, "conduction_spin_splitting_meV": 0, "conduction_spin_splitting_coefficient_α_eV_Å": 0}, "ground_state": {"method": "r²SCAN+rVV10", "program": "dft", "energy_above_hull_meV_per_atom": 77, "magnetic_order": "none"}, "notes_on_the_results": {"notes": ["Without the coupling, the valence edge at Γ has three levels within 623 meV. With it, the second pair of levels there lies 285 meV lower than the first, and the third 829 meV lower. The closest fit to one threefold level has a split-off energy of 457 meV. That doesn't count as a value, since levels so far apart may be unrelated, and fit by chance.", "Without the coupling, the conduction edge isn't a threefold level that lies clear of the other bands, so it gets no split-off energy."]}, "run_times": {"this_property": ["r²SCAN single point, 2 runs (12 atoms): 12 s (24 k-points) and 18 s (108 k-points) on 4 vCPUs (AMD EPYC).", "r²SCAN single point with band energies, 2 runs (12 atoms, 24 k-points): 13 s (bands at 8 k-points) and 19 s (bands at 53 k-points) on 4 vCPUs (AMD EPYC).", "r²SCAN+SOC single point with band energies (12 atoms, 24 k-points, with a search for the band edges over many further k-points): 15 s on 16 vCPUs (AMD EPYC).", "Together these used 8.1 vCPU-minutes."]}}